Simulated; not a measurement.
{"formula": "La2Mg4PdCu", "space_group": "Amm2", "property": "orbital make-up of the electronic states", "method": {"name": "r²SCAN, with Löwdin's projections of the states", "program": "our DFT code", "known_error": "In our tests on 61 crystals, our DFT code and VASP agreed within 0.05 eV on a centre and 1 point on a share nine times in ten, but another choice of orbitals often changes a share by 10 to 60% of itself, and typically moves a centre by 0.1 eV, or by 0.3 for an early metal's d and 0.7 for a metal's p."}, "notes": ["Our DFT code projects the states on free atoms' orbitals, made orthogonal by Löwdin's method, and our own script averages over energy, so counts and shares are approximate.", "A shell's centre is the mean energy of the middle 80% of its filled states, over all its element's atoms, and its marks are the means around their 10% and 90% points. Its count includes its share of the bonds, so a formally empty shell has one too.", "Energies are from the Fermi level, and states are counted down to −12 eV, or −17 for La 5d. A shell may have gaps between its marks, so its centre is a mean and needn't be a level. Weight in a distant band can pull a mark far out, and the centre too.", "Densities of states are of both spins, and are converged to about 5%, except beside narrow peaks and in dips. Those at the Fermi level are averaged over about 0.1 eV, so beside a steep edge they take in its tail.", "The rest of the states lies in shells that aren't named, such as most elements' outer s, or in no orbital, as between the atoms. Most metals' empty p shells aren't projected on, so their neighbours' counts and shares take in part of that weight.", "The d shell of La is wide enough to take in part of the neighbours' states, so its weight in the filled states and at the Fermi level can be too high.", "The f shell of La is empty in the free atom, so its count is mixed in from other states, and its weight in the filled states and at the Fermi level depends much on the projection."], "structure": {"cell": {"a": 8.254, "b": 4.426, "c": 10.346}, "sites": [["La", "2a", 0, 0, 0], ["La", "2b", 0.5, 0, 0.1137], ["Mg", "4c", 0.1962, 0, 0.7121], ["Mg", "4c", 0.3056, 0, 0.4031], ["Pd", "2a", 0, 0, 0.28], ["Cu", "2b", 0.5, 0, 0.827]], "relaxed_in": "r²SCAN", "starting_structure": "a calculated one from the Open Quantum Materials Database"}, "values": {"filled_shells": {"La 5d": {"electrons_per_atom": 2.8, "centre_eV": -1.72, "lower_mark_eV": -3.9, "upper_mark_eV": -0.3}, "La 4f": {"electrons_per_atom": 0.2, "centre_eV": -1.41, "lower_mark_eV": -3.5, "upper_mark_eV": -0.2}, "Pd 4d": {"electrons_per_atom": 9.5, "centre_eV": -3.4, "lower_mark_eV": -3.9, "upper_mark_eV": -2.7}, "Cu 3d": {"electrons_per_atom": 9.8, "centre_eV": -3.25, "lower_mark_eV": -3.5, "upper_mark_eV": -2.9}}, "states_at_the_fermi_level_per_eV_per_atom": 0.48, "mean_states_per_eV_per_atom_in_ranges_from_the_fermi_level": {"−1.5 to 0 eV": 0.54, "−0.3 to 0 eV": 0.52, "0 to 0.3 eV": 0.53, "0 to 1.5 eV": 0.74}, "shares_at_the_fermi_level_percent": {"La 5d": 55, "La 4f": 4, "Pd 4d": 2, "Cu 3d": 1, "the rest": 38}, "states_at_the_fermi_level_per_eV_per_atom_of_its_element": {"La 5d": 1.06, "La 4f": 0.085, "Pd 4d": 0.088, "Cu 3d": 0.045}}, "ground_state": {"method": "r²SCAN", "program": "our DFT code", "energy_above_hull_meV_per_atom": 0, "magnetic_order": "none"}, "repeats": [{"of": "the analysis of the shells", "report": ["Our own script projected VASP's r²SCAN states of our DFT code's structure on free atoms' orbitals, made orthogonal by Löwdin's method, so counts and shares are approximate.", "Filled states per atom, of the shells that this analysis covers, with their centre, and in brackets their mean energies around the 10% and the 90% mark: La 5d, 2.8 electrons at −1.71 eV (−3.93 to −0.26); La 4f, 0.2 electrons at −1.46 eV (−3.49 to −0.19); Pd 4d, 9.5 electrons at −3.40 eV (−3.90 to −2.65); Cu 3d, 9.8 electrons at −3.25 eV (−3.52 to −2.90).", "Energies are from the Fermi level, and states are counted down to −12 eV, or −17 for La 5d. A shell may have gaps between its marks, and a little weight in a distant band can pull either one far out. The d shell of La is wide enough to take in part of its neighbours' states, so its count can be too high. The f shell of La is empty in the free atom, so what is counted in it is mixed in from other states, and depends much on the projection."]}, {"of": "the analysis of the Fermi level", "report": ["Our own script projected VASP's r²SCAN states of our DFT code's structure on free atoms' orbitals, made orthogonal by Löwdin's method, so counts and shares are approximate.", "States at the Fermi level, per eV and per atom of each element: La 5d 1.067, La 4f 0.085, Pd 4d 0.089 and Cu 3d 0.045. So the states there are 55% La 5d, 4% La 4f, 2% Pd 4d, 1% Cu 3d and 37% in other orbitals. The d shell of La is wide enough to take in part of its neighbours' states, so its share can be too high. The f shell of La is empty in the free atom, so its share depends much on the projection.", "All the states, of both spins, per eV and atom: 0.481 at the Fermi level. Below it they average 0.508 over 0.3 eV and 0.542 over 1.5 eV, and above it 0.528 and 0.735.", "Within 1.5 eV of the Fermi level, and averaged over about 0.1 eV, that density is highest (1.20) at the upper end of that range. It is lowest (0.43) at the lower end of that range."]}], "notes_on_the_results": {"notes": ["Within 1.5 eV of the Fermi level the density of states, per eV and atom and averaged over about 0.1 eV, is highest (1.19) at the upper end of that range. Within 1.5 eV of the Fermi level it is lowest (0.43) at the lower end of that range."]}, "run_times": {"this_property": ["Our DFT code, r²SCAN single point with density of states (8 atoms, 405 k-points, 2,048-point k-mesh for the density of states): 42 s on 16 vCPUs (AMD EPYC)."]}}